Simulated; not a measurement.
{"formula": "Cs2SnP2Se6", "space_group": "P2_1/c", "property": "the gap in a hybrid made for molecules, with unscreened exchange at long range", "method": {"name": "a long-range corrected hybrid, starting from the crystal as relaxed in r²SCAN+rVV10", "program": "dft", "settings": {"hybrid": "CAM-B3LYP"}, "run_in": "CAM-B3LYP", "as_run": ["The DFT code calculated the crystal as relaxed in r²SCAN+rVV10, with no atom moved, in CAM-B3LYP, which has 19% exact exchange at short range and 65% at long range, with parameters fitted to molecules."], "in_general": "CAM-B3LYP (Yanai et al., 2004) and LC-ωPBE (Vydrov and Scuseria, 2006) lack a crystal's screening. Spin–orbit coupling and zero-point motion are left out. Allowing for those, in our tests CAM-B3LYP's gaps were 1 to 3 eV too wide in semiconductors and main-group oxides, and LC-ωPBE's 4 to 5, reaching 5 and 7 with partly filled d shells. CAM-B3LYP was within about 1 eV in alkali halides and alkaline-earth fluorides. The DFT code gives the levels and the moments. Our own scripts find the band edges, taking levels between the k-mesh's points from a like hybrid of shorter range."}, "notes": ["The DFT code calculated the crystal as relaxed in r²SCAN+rVV10, with no atom moved, in CAM-B3LYP, which has 19% exact exchange at short range and 65% at long range, with parameters fitted to molecules."], "structure": {"cell": {"a": 10.08, "b": 12.77, "c": 11.274, "beta": 94.26}, "sites": [["Cs", "4e", 0.1093, 0.1628, 0.1012], ["Cs", "4e", 0.3426, 0.6549, 0.8418], ["Sn", "4e", 0.2871, 0.0254, 0.7242], ["P", "4e", 0.0165, 0.0408, 0.4125], ["P", "4e", 0.4684, 0.5797, 0.4648], ["Se", "4e", -0.0038, 0.582, 0.7743], ["Se", "4e", 0.1532, 0.65, 0.1138], ["Se", "4e", 0.2073, 0.1163, 0.4279], ["Se", "4e", 0.2484, 0.564, 0.4421], ["Se", "4e", 0.4621, 0.1976, 0.91], ["Se", "4e", 0.4559, 0.0946, 0.2106]], "relaxed_in": "r²SCAN+rVV10", "starting_structure": "a measured one from the Crystallography Open Database"}, "values": {"band_gap_by_CAM-B3LYP_in_eV": 5.41}, "notes_on_the_results": {"notes": ["Band gap (CAM-B3LYP): 5.41 eV, direct, at Γ. r²SCAN+rVV10's own gap is 2.21 eV, and direct."]}, "run_times": {"this_calculation": ["CAM-B3LYP single point (44 atoms, 4 k-points): 7.9 min on 32 vCPUs (AMD EPYC).", "The DFT code, double-range-separated hybrid single point with band energies (44 atoms, 4 k-points, bands at 7 k-points): 20 min on 32 vCPUs (AMD EPYC).", "Together these used 15 vCPU-hours."]}}